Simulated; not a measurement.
{"formula": "YCu2ZnGa", "space_group": "Imm2", "property": "plasma frequency and Fermi velocity", "method": {"name": "r²SCAN", "program": "The DFT code and BoltzTraP2 26.3.1", "known_error": "In our tests on 28 metals, its plasma frequencies missed the measured ones by 13% in the median and were mostly too high, most of all in the magnets Fe and FeSn, at 1.7 and 2.6 times the measured."}, "notes": ["BoltzTraP2 interpolated the bands from 1024 irreducible k-points. The sums over the Fermi surface are at 300 K, without spin–orbit coupling. The plasma frequency is Drude's, unscreened. All electrons are taken to have one mean free path λ, which isn't calculated. Correlations that make electrons heavier are left out."], "structure": {"cell": {"a": 4.108, "b": 3.967, "c": 10.31}, "sites": [["Y", "2a", 0, 0, 0], ["Cu", "2a", 0, 0, 0.3894], ["Cu", "2b", 0, 0.5, 0.7569], ["Zn", "2b", 0, 0.5, 0.2559], ["Ga", "2a", 0, 0, 0.6185]], "relaxed_in": "r²SCAN", "starting_structure": "a calculated one from the Alexandria database"}, "values": {"plasma_frequency_eV": 6.17, "rms_fermi_velocity_1e5_m_per_s": 6.76, "resistivity_times_mean_free_path_1e-16_ohm_m2": 9.2, "lowest_plasma_frequency_eV": 5.71, "highest_plasma_frequency_eV": 6.85, "resistivity_times_mean_free_path_along_best_axis_1e-16_ohm_m2": 7.3, "resistivity_times_mean_free_path_along_worst_axis_1e-16_ohm_m2": 11.3}, "ground_state": {"method": "r²SCAN", "program": "dft", "energy_above_hull_meV_per_atom": 84, "magnetic_order": "none"}, "notes_on_the_results": {"notes": ["The plasma frequency is 6.85 eV along b, 5.90 along c and 5.71 along a, with a root mean square of 6.17. On their own k-mesh, these sums have 0.54 states per eV and atom at the Fermi level.", "The resistivity times λ is 7.30 × 10⁻¹⁶ Ω m² along b, 9.97 along a and 11.3 along c, with a harmonic mean of 9.20."]}, "run_times": {"this_property": ["r²SCAN single point with band energies, 4 runs (5 atoms, 576 k-points): from 19 s (bands at 152 k-points) to 36 s (bands at 320 k-points) on 4 vCPUs, summing to 2.0 min.", "r²SCAN single point with band energies (5 atoms, 576 k-points, bands at 1,024 k-points): 14 s on 16 vCPUs (AMD EPYC).", "BoltzTraP2, band interpolation and Boltzmann transport, 3 runs (5 atoms, 5 bands): from 10 s (408 irreducible k-points) to 13 s (1,024 irreducible k-points) on 4 vCPUs (AMD EPYC), summing to 34 s.", "Together these used 14 vCPU-minutes."]}}